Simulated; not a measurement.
{"formula": "Li4OsO5", "space_group": "I4/m", "property": "relaxed structure and formation energy", "method": {"name": "r²SCAN", "program": "dft", "known_error": "On oxides and halides in our tests, it missed measured formation enthalpies by 0.07 eV per atom and volumes by 1% on average. Its competing phases and elements may have used any of our builds. Put on one zero, their energies agreed within 0.13 meV per atom in nine of ten, but about one magnetic run in fifty ended in another state."}, "notes": ["A learned potential took the relaxation's first steps, and DFT finished it. No distortion of lower symmetry was looked for, except any that an order of spins or orbitals brings, so the crystal may be unstable against one.", "The values with spin–orbit coupling rest on a further run, with no atom moved and the spins started along c. All the others leave it out.", "The hull is built from a list of measured and predicted phases of these elements, in the same method. Most of those were relaxed by a learned potential and then loosely by DFT, which in a few left the potential's cell as it was.", "In our tests the cohesive energies of 22 transition metals missed by 0.4 eV per atom on average, and a compound carries its elements' errors in proportion.", "A label such as O1 counts that element's sites, in the structure's order.", "The formation energy is relative to bcc Li, hcp Os and O₂ molecules.", "Its gap is called direct or indirect in the zone of the magnetic cell, which is twice as large as the crystal's primitive cell and folds its bands.", "The magnetic orders were compared without spin–orbit coupling, which is strong on Os, and can change which is lowest.", "r²SCAN can choose the wrong magnetic order, or give one to a crystal that really has none."], "caution": "Some of these results are doubtful; see the notes after them.", "values": {"formation_energy_eV_per_atom": -1.819, "energy_above_hull_meV_per_atom": 17, "cohesive_energy_eV_per_atom": 4.68, "band_gap_eV": 0.51, "gap_is_direct": false, "least_direct_gap_eV": 0.65, "density_g_per_cm3": 5.78, "volume_Å3_per_atom": 8.56, "magnetic_order": "antiferromagnetic", "kind_of_order_is_decided_in_this_method": true, "net_moment_μB_per_formula_unit": 0.0, "formation_energy_with_spin_orbit_eV_per_atom": -1.822, "band_gap_with_spin_orbit_eV": 0.45, "dimensions_of_bonding": 3, "is_polar": false, "nearest_neighbours_Å": {"Os–O": 1.9, "Li–O": 1.99}, "neighbours": {"Li": "6 O at 1.99 to 2.25 Å [LiO₆ octahedron, uneven bonds, angles 81 to 97°]", "Os": "6 O (4 at 1.90 and 2 at 1.98 Å) [OsO₆ octahedron]", "O1": "2 Os at 1.98 Å and 4 Li at 2.16 Å", "O2": "1 Os at 1.90 Å and 5 Li (3 at 1.99, 1 at 2.13 and 1 at 2.25 Å)"}, "shortest_distances_of_other_pairs_Å": {"Li–Li": 2.81, "Li–Os": 2.9, "Os–Os": 3.95}, "lowest_mixture_of_other_formulas": [{"formula": "Li5OsO6", "space_group": "C2/m", "share_of_atoms": 0.6, "formation_energy_eV_per_atom": -1.854, "structure_is_from": "the Materials Project"}, {"formula": "Li3OsO4", "space_group": "P-1", "share_of_atoms": 0.4, "formation_energy_eV_per_atom": -1.806, "structure_is_from": "our own calculations"}], "energy_above_that_mixture_meV_per_atom": 16}, "structure": {"cell": {"a": 6.58, "c": 3.954}, "sites": [["Li", "8h", 0.1883, 0.3986, 0], ["Os", "2a", 0, 0, 0], ["O", "2b", 0, 0, 0.5], ["O", "8h", 0.0873, 0.7253, 0]], "relaxed_in": "r²SCAN", "before_relaxation": {"source": "a calculated one, made by putting other elements into a structure from the Materials Project or the Crystallography Open Database and relaxing it with the learned potential PET-OMat", "space_group": "I4/m", "cell": {"a": 7.103, "c": 3.798}, "sites": [["Li", "8h", 0.1749, 0.3626, 0], ["Os", "2a", 0, 0, 0], ["O", "2b", 0, 0, 0.5], ["O", "8h", 0.0845, 0.7386, 0]]}}, "notes_on_the_results": {"notes": ["Through its 6 O, Li shares edges with 9 Li and 3 Os, and corners with 5 Li (Li–O–Li 165 to 180°) and 1 Os. Through its 6 O, Os shares edges with 12 Li, and corners with 4 Li and 2 Os (Os–O–Os 180°).", "The crystal lies 17 meV per atom above another structure of this formula, one from our own calculations in space group P-1. That structure has a formation energy of −1.836 eV per atom and 8.7 Å³ per atom, and is listed with 20 atoms in its primitive cell. On its own mesh of k-points, that structure's gap is 0.3 eV in r²SCAN (a full calculation may find another magnetic order, and a gap that differs by about 1 eV).", "Without a U, the gap in r²SCAN of a compound with moments on an open d shell can be several times too narrow."]}, "run_times": {"relaxation_and_ground_state": ["r²SCAN single point, 7 runs: from 8 s (10 atoms, 180 k-points, spin-polarised, light settings) to 16 s (20 atoms, 128 k-points, spin-polarised, light settings) on 4 vCPUs (Intel Xeon), summing to 78 s.", "r²SCAN single point, 8 runs (spin-polarised): from 5 s (20 atoms, 96 k-points, light settings) to 16 s (20 atoms, 280 k-points) on 16 vCPUs (AMD EPYC), summing to 65 s.", "r²SCAN relaxation, 5 runs (spin-polarised): from 9 s (10 atoms, 500 k-points, 10 steps) to 15 s (20 atoms, 120 k-points, 6 steps) on 16 vCPUs (AMD EPYC), summing to 57 s.", "r²SCAN single point with band energies, 3 runs (20 atoms, spin-polarised): from 8 s (80 k-points, bands at 15 k-points) to 21 s (280 k-points, bands at 371 k-points) on 16 vCPUs (AMD EPYC), summing to 47 s.", "r²SCAN+SOC single point with band energies (20 atoms, 80 k-points, bands at 15 k-points): 19 s on 16 vCPUs (AMD EPYC).", "Together these used 55 vCPU-minutes."]}}